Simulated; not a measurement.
{"material": "amorphous SiO₂/largely crystalline HfO₂ with an oxide layer of 75% Ba and 25% Ge", "family": "dipole layers between amorphous silica and largely crystalline hafnia", "design": {"dopant": "Ba", "codopant": "Ge", "share": 25}, "added_cations_1e14_per_cm2": {"Ba": 5.44, "Ge": 1.81}, "method": "Learned potentials made this structure. NEP89 quenched the two films, and PET-MAD relaxed them, and then, with every mass set to 25 u, melted the middle of the stack at 5000 K, held it at 3200 K for 4.5 ps, cooled it to 1400 K in 9 ps and then to 100 K, and relaxed it. r²SCAN at 500 eV (PAW, Γ point, dipole correction) then relaxed it for up to 12 steps, towards 0.12 eV/Å. Atoms tagged 0 stayed where the potentials put them, and those tagged 2 moved as one body. The undoped stacks' and crystalline oxides' values were calculated beforehand in the DFT code, with the same PAW files. A threshold shift is the vacuum step of a blank, which is the same stack with a layer of HfO₂, less this stack's.", "check_against_measurements": "This method missed its check: for six elements, differences between mean shifts were 0.32 V off, where 0.25 was allowed and predicting no change gives 0.44. That supports a large change's direction, and not its size. The other quantities are unchecked. No measured shift was compared for Ba. No measured shift was compared for Ge.", "limits": "There is no silicon channel, gate metal or fixed charge, and the layer was put at the interface by hand. The potentials have no explicit long-range electrostatics. PET-MAD's energies favour large dipoles more than r²SCAN's do, so it probably exaggerates differences between layers. The slab's free faces can set its gap. The melt's height is fixed by an assumed volume for each oxide, which the added thickness mostly repeats.", "note": "This is one small glass. Its step scatters from glass to glass by 0.6 to 1.2 V, depending on the layer, so only the mean of many is a prediction. A state's shares are as the DFT code divides it among the atoms, and another division would give other shares.", "zero_of_the_shifts": "The blank only adds HfO₂ to HfO₂, which should shift nothing, yet its vacuum step lies 0.26 ± 0.05 V from that of the stack with no layer, for an unknown cause. So the zero of these shifts is unsure by about that much, and those from the blank were mostly more negative than the measured ones.", "threshold_shift_of_all_cells_V": {"mean": -1.152, "standard_error": 0.093, "cells": 126, "mean_from_the_stack_with_no_layer": -0.889}, "r2SCAN": {"vacuum_step_hafnia_less_silica_eV": 0.44, "slab_gap_eV": 3.441, "highest_filled_state_shares": {"O": 0.95, "Si": 0.0, "Hf": 0.05, "Ba": 0.0, "Ge": 0.0}, "lowest_empty_state_shares": {"O": 0.65, "Si": 0.3, "Hf": 0.0, "Ba": 0.03, "Ge": 0.02}, "threshold_shift_V": -1.409, "largest_force_left_eV_per_angstrom": 0.096, "dopants": {"Ba": {"effective_coordination_number": 5.13, "oxygen_bond_angstrom": 2.679, "share_of_its_oxygens_on_Si": 0.73, "share_of_its_oxygens_on_Hf": 0.38}, "Ge": {"effective_coordination_number": 3.93, "oxygen_bond_angstrom": 1.759, "share_of_its_oxygens_on_Si": 0.62, "share_of_its_oxygens_on_Hf": 0.25}}, "Si_O_Si_bridges": 39, "oxygens_on_one_Si": 18, "O_O_bonds": 0}, "structure_from_the_learned_potentials": {"cell_angstrom": [10.5, 10.5, 30.0], "elements": "O O O Si O O Si O O Si Si Si O O Si Si O Si O Si O Si Si Si O O Si O Si O O O Si Si O O Si O O Si O O Si O O O O O O O O O O Si O Si Si O O Si O O O O O O O O Si O O O O Hf Hf O O O O O O O O Hf Hf O O Hf O O O Hf O O O O Hf Hf O O O O Hf O Hf O O O Hf O Hf Hf O O O O O Hf Hf Hf O O O Hf Hf O O Hf O Hf O O O Hf O Hf O O O O Hf O Hf O Ba O Ba O O O Ge Ba O Ba O O O O Ba Ge O Ba", "tags": "011011110011110001000010000011011101011110111101000011001110011110001010212112212221211212111111112222111222212212111221122122111222221121122211111111111111111111", "positions_angstrom": [[9.99, 1.163, 5.555], [6.38, 1.445, 10.855], [7.278, 9.528, 13.056], [6.334, 0.602, 7.344], [10.495, 8.602, 9.542], [6.299, 6.042, 13.102], [7.443, 5.264, 12.325], [1.515, 9.626, 11.833], [8.33, 4.993, 8.047], [7.31, 4.896, 9.311], [10.439, 1.673, 9.429], [3.597, 7.634, 9.515], [6.03, 1.525, 13.326], [0.4, 3.051, 10.23], [10.016, 8.405, 7.935], [2.273, 7.023, 7.165], [2.165, 5.665, 6.267], [1.179, 8.341, 15.918], [5.89, 4.426, 8.631], [10.462, 2.546, 6.344], [2.137, 4.033, 8.336], [7.879, 7.685, 6.121], [3.264, 3.612, 11.726], [8.198, 4.75, 6.43], [9.816, 9.944, 7.434], [5.176, 10.099, 6.792], [4.969, 8.501, 7.014], [7.59, 0.715, 6.326], [6.116, 2.51, 12.087], [7.375, 5.742, 10.646], [8.616, 7.689, 7.559], [2.443, 4.786, 10.898], [2.457, 2.676, 14.509], [4.809, 9.587, 15.046], [2.608, 6.528, 8.69], [7.717, 3.162, 9.547], [9.007, 10.452, 6.109], [3.689, 2.97, 15.429], [2.884, 2.49, 10.578], [7.496, 1.54, 9.685], [6.227, 10.411, 15.202], [3.49, 7.952, 6.57], [0.339, 3.885, 16.558], [5.093, 8.121, 15.744], [9.033, 1.094, 10.016], [4.847, 3.506, 11.946], [8.546, 9.016, 5.358], [8.893, 5.489, 12.922], [6.987, 0.029, 8.71], [0.841, 7.789, 7.214], [8.214, 6.169, 5.588], [1.482, 3.083, 5.983], [4.032, 9.567, 13.548], [7.133, 0.391, 13.872], [6.249, 7.796, 6.276], [5.566, 3.624, 7.232], [1.904, 3.633, 9.856], [1.255, 9.253, 14.529], [1.016, 0.52, 9.672], [2.477, 4.132, 6.751], [10.492, 2.224, 7.926], [7.319, 3.594, 12.247], [4.194, 7.218, 10.89], [2.641, 8.975, 9.545], [1.558, 9.233, 17.269], [5.664, 2.043, 7.545], [4.088, 3.887, 6.604], [4.992, 8.235, 8.603], [1.269, 9.507, 10.202], [6.736, 4.058, 6.184], [2.518, 7.383, 15.947], [9.41, 3.754, 6.0], [3.546, 0.365, 22.628], [8.854, 0.374, 20.46], [2.133, 5.621, 23.113], [4.971, 5.669, 20.71], [2.367, 9.08, 20.96], [8.754, 2.123, 24.593], [8.756, 9.119, 24.594], [2.218, 3.812, 19.162], [1.018, 0.372, 22.828], [6.269, 3.873, 22.828], [0.696, 9.122, 24.64], [6.289, 5.653, 19.1], [10.05, 0.371, 24.22], [2.585, 7.484, 18.906], [3.743, 10.211, 16.076], [2.134, 9.121, 23.114], [7.398, 2.414, 16.642], [8.755, 5.623, 24.596], [10.356, 0.327, 18.992], [8.745, 3.796, 20.566], [7.657, 2.099, 21.003], [10.143, 7.96, 15.971], [7.949, 4.26, 18.725], [5.108, 7.374, 18.665], [3.83, 7.344, 20.566], [6.403, 9.018, 19.375], [8.797, 7.366, 22.636], [3.504, 9.119, 24.586], [8.798, 0.367, 22.637], [0.695, 2.122, 24.641], [1.055, 9.178, 19.356], [7.628, 0.028, 18.854], [1.262, 5.766, 19.144], [6.27, 0.374, 22.828], [3.544, 3.869, 22.63], [1.016, 3.871, 22.825], [4.797, 7.371, 24.215], [10.149, 5.342, 20.314], [7.386, 9.122, 23.121], [2.132, 2.122, 23.113], [7.618, 9.12, 21.025], [5.943, 2.122, 24.642], [7.606, 5.588, 20.939], [1.043, 3.252, 15.177], [10.108, 2.299, 20.511], [4.797, 0.37, 24.214], [10.05, 3.871, 24.219], [1.171, 2.022, 19.332], [2.393, 2.069, 21.041], [1.019, 7.371, 22.827], [6.271, 7.373, 22.83], [3.855, 3.803, 20.396], [4.797, 3.871, 24.214], [5.944, 5.621, 24.642], [7.651, 7.391, 19.025], [3.677, 8.559, 17.341], [4.978, 9.059, 20.869], [7.384, 2.123, 23.12], [3.502, 2.12, 24.584], [3.504, 5.623, 24.585], [0.697, 5.62, 24.64], [10.05, 7.371, 24.219], [2.391, 0.423, 19.079], [9.066, 7.297, 20.469], [3.546, 7.367, 22.629], [6.715, 5.386, 16.716], [10.062, 9.118, 20.773], [8.795, 3.87, 22.637], [7.385, 5.622, 23.122], [5.944, 9.124, 24.641], [3.812, 0.322, 20.512], [0.031, 7.423, 19.016], [9.843, 3.062, 13.079], [4.736, 9.948, 18.547], [4.394, 5.623, 14.998], [2.106, 1.25, 13.76], [4.781, 2.003, 20.18], [0.224, 2.626, 17.564], [2.297, 10.017, 13.4], [9.19, 0.483, 16.65], [8.519, 1.123, 14.179], [6.316, 8.463, 11.104], [1.03, 5.155, 17.222], [9.331, 4.334, 16.028], [2.402, 5.753, 20.911], [4.974, 4.212, 18.698], [8.097, 7.123, 14.99], [7.808, 4.027, 16.95], [2.547, 3.669, 13.174], [5.04, 1.824, 17.36]]}, "structure_after_r2SCAN": {"cell_angstrom": [10.5, 10.5, 30.0], "elements": "O O O Si O O Si O O Si Si Si O O Si Si O Si O Si O Si Si Si O O Si O Si O O O Si Si O O Si O O Si O O Si O O O O O O O O O O Si O Si Si O O Si O O O O O O O O Si O O O O Hf Hf O O O O O O O O Hf Hf O O Hf O O O Hf O O O O Hf Hf O O O O Hf O Hf O O O Hf O Hf Hf O O O O O Hf Hf Hf O O O Hf Hf O O Hf O Hf O O O Hf O Hf O O O O Hf O Hf O Ba O Ba O O O Ge Ba O Ba O O O O Ba Ge O Ba", "tags": "011011110011110001000010000011011101011110111101000011001110011110001010212112212221211212111111112222111222212212111221122122111222221121122211111111111111111111", "positions_angstrom": [[9.99, 1.163, 5.555], [6.386, 1.388, 10.855], [7.276, 9.412, 12.972], [6.334, 0.602, 7.344], [10.474, 8.572, 9.528], [6.288, 5.902, 13.087], [7.46, 5.153, 12.336], [1.546, 9.446, 11.774], [8.33, 4.993, 8.047], [7.31, 4.896, 9.311], [10.445, 1.657, 9.431], [3.581, 7.654, 9.499], [6.048, 1.407, 13.35], [0.427, 3.026, 10.224], [10.016, 8.405, 7.935], [2.273, 7.023, 7.165], [2.165, 5.665, 6.267], [1.194, 7.98, 15.797], [5.89, 4.426, 8.631], [10.462, 2.546, 6.344], [2.137, 4.033, 8.336], [7.879, 7.685, 6.121], [3.258, 3.455, 11.725], [8.198, 4.75, 6.43], [9.816, 9.944, 7.434], [5.176, 10.099, 6.792], [4.969, 8.501, 7.014], [7.59, 0.715, 6.326], [6.12, 2.4, 12.119], [7.413, 5.688, 10.665], [8.616, 7.689, 7.559], [2.479, 4.69, 10.941], [2.469, 2.359, 14.451], [4.832, 9.282, 14.976], [2.608, 6.528, 8.69], [7.702, 3.136, 9.514], [9.007, 10.452, 6.109], [3.718, 2.65, 15.346], [2.927, 2.415, 10.483], [7.495, 1.519, 9.692], [6.224, 10.158, 15.143], [3.49, 7.952, 6.57], [0.31, 3.486, 16.489], [5.151, 7.823, 15.662], [9.035, 1.092, 10.014], [4.83, 3.369, 11.999], [8.546, 9.016, 5.358], [8.904, 5.362, 12.936], [6.987, 0.029, 8.71], [0.841, 7.789, 7.214], [8.214, 6.169, 5.588], [1.482, 3.083, 5.983], [4.087, 9.297, 13.468], [7.133, 0.232, 13.849], [6.249, 7.796, 6.276], [5.566, 3.624, 7.232], [1.934, 3.592, 9.849], [1.283, 8.939, 14.438], [0.997, 0.486, 9.688], [2.477, 4.132, 6.751], [10.492, 2.224, 7.926], [7.315, 3.491, 12.233], [4.127, 7.234, 10.885], [2.62, 8.986, 9.425], [1.563, 8.832, 17.17], [5.664, 2.043, 7.545], [4.088, 3.887, 6.604], [4.992, 8.235, 8.603], [1.265, 9.456, 10.169], [6.736, 4.058, 6.184], [2.532, 7.022, 15.8], [9.41, 3.754, 6.0], [3.512, -0.085, 22.514], [8.823, -0.056, 20.347], [2.1, 5.172, 22.999], [4.952, 5.25, 20.604], [2.342, 8.64, 20.847], [8.721, 1.673, 24.479], [8.723, 8.669, 24.48], [2.2, 3.383, 19.05], [0.985, -0.078, 22.714], [6.236, 3.424, 22.714], [0.663, 8.673, 24.526], [6.261, 5.228, 19.002], [10.016, -0.078, 24.106], [2.568, 7.058, 18.791], [3.721, 9.856, 15.984], [2.101, 8.672, 22.999], [7.356, 2.002, 16.546], [8.722, 5.174, 24.481], [10.33, -0.099, 18.892], [8.716, 3.356, 20.46], [7.628, 1.654, 20.871], [10.155, 7.619, 15.846], [7.934, 3.851, 18.602], [5.088, 6.947, 18.516], [3.804, 6.917, 20.467], [6.387, 8.584, 19.261], [8.764, 6.916, 22.522], [3.471, 8.67, 24.472], [8.764, -0.083, 22.523], [0.662, 1.673, 24.527], [1.022, 8.747, 19.26], [7.609, -0.42, 18.723], [1.238, 5.34, 19.062], [6.237, -0.076, 22.714], [3.511, 3.419, 22.516], [0.983, 3.422, 22.711], [4.764, 6.922, 24.101], [10.122, 4.896, 20.202], [7.352, 8.673, 23.007], [2.099, 1.673, 22.999], [7.59, 8.672, 20.9], [5.91, 1.672, 24.527], [7.574, 5.15, 20.815], [1.049, 2.865, 15.134], [10.079, 1.868, 20.404], [4.764, -0.079, 24.099], [10.016, 3.421, 24.105], [1.148, 1.596, 19.237], [2.361, 1.637, 20.927], [0.986, 6.921, 22.713], [6.237, 6.924, 22.716], [3.822, 3.377, 20.299], [4.764, 3.422, 24.1], [5.911, 5.172, 24.528], [7.634, 6.962, 18.892], [3.668, 8.179, 17.256], [4.958, 8.615, 20.759], [7.351, 1.673, 23.006], [3.469, 1.67, 24.47], [3.471, 5.173, 24.471], [0.664, 5.171, 24.526], [10.016, 6.921, 24.105], [2.361, -0.003, 18.973], [9.033, 6.861, 20.359], [3.513, 6.918, 22.514], [6.694, 4.975, 16.584], [10.034, 8.684, 20.664], [8.761, 3.42, 22.523], [7.352, 5.173, 23.008], [5.911, 8.674, 24.527], [3.784, -0.112, 20.412], [0.005, 6.99, 18.924], [9.826, 2.922, 13.114], [4.704, 9.534, 18.46], [4.408, 5.255, 15.014], [2.168, 0.948, 13.683], [4.749, 1.575, 20.098], [0.177, 2.227, 17.486], [2.346, 9.724, 13.352], [9.194, 0.086, 16.565], [8.536, 0.936, 14.137], [6.34, 8.287, 11.117], [1.001, 4.764, 17.127], [9.314, 3.914, 15.916], [2.382, 5.311, 20.799], [4.954, 3.783, 18.598], [7.998, 6.854, 15.073], [7.78, 3.612, 16.833], [2.486, 3.392, 13.135], [5.017, 1.424, 17.315]]}, "run_times": ["melt and quench of 2 cells with the learned potential PET-MAD, 64 runs (162 atoms): 2,371 to 5,927 s each on 4 vCPUs (AMD EPYC, Intel Xeon).", "r²SCAN relaxation, 126 runs (162 atoms): 121 to 983 s each on 16 vCPUs (AMD EPYC, Intel Xeon).", "HSE06 single point, 4 runs (162 atoms): 377 to 1,024 s each on 16 vCPUs (AMD EPYC, Intel Xeon).", "r²SCAN relaxation (162 atoms): 635 s on 16 vCPUs (AMD EPYC)."]}